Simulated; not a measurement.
{"formula": "ZrMnNiAl5", "space_group": "I4mm", "property": "electric field gradients and quadrupole couplings", "method": {"name": "r²SCAN", "program": "our DFT code", "known_error": "In our tests on 74 crystals, none a known magnet or with a U, 83 quadrupole couplings lay typically 10% from the measured ones, but small ones can be far off, and in four salts with nearly degenerate d orbitals Fe's Mössbauer splittings were mostly 1.6 to 3 times too large."}, "notes": ["The gradients are for atoms at rest. Vzz is the tensor's principal value of largest size. A coupling is the size of eQVzz/h, for the isotope's tabulated quadrupole moment Q (Stone, IAEA, INDC(NDS)-0833, 2021). A site's number counts its element's sites in the structure's order.", "The gradient at Ni is less sure than the known error says. In our repeats of gradients over 0.3 × 10²¹ V/m² that passed our other checks, our DFT code's and VASP's sizes differed by over a quarter at 17 of 48 sites of Ni and 12 of 44 of Ir, against 4% of all others.", "The gradients are those of the magnetic state, whose order, uneven filling of the orbitals or slight distortion can give a site a gradient or an asymmetry that the structure's symmetry forbids. Where it makes a site's atoms differ, the largest is given. An NQR line leaves out the hyperfine field of that order, which would split it.", "The remaining notes are on the crystal's structure and ground state.", "r²SCAN can give a metal moments that are too large, or that the real one lacks, and can choose the wrong order."], "caution": "Some of these results are doubtful; see the notes after them.", "structure": {"cell": {"a": 4.012, "c": 14.897}, "sites": [["Zr", "2a", 0, 0, 0], ["Mn", "2a", 0, 0, 0.241], ["Ni", "2a", 0, 0, 0.7574], ["Al", "2a", 0, 0, 0.4927], ["Al", "4b", 0, 0.5, 0.1405], ["Al", "4b", 0, 0.5, 0.3533]], "relaxed_in": "r²SCAN", "starting_structure": "a calculated one from the Open Quantum Materials Database"}, "values": {"sites": {"Zr": {"Vzz_1e21_V_per_m2": 0.25, "asymmetry": 0.0, "isotope": "91Zr", "quadrupole_coupling_size_MHz": 1.05, "highest_NQR_line_MHz": 0.314}, "Mn": {"Vzz_1e21_V_per_m2": -1.37, "asymmetry": 0.0, "isotope": "55Mn", "quadrupole_coupling_size_MHz": 10.9, "highest_NQR_line_MHz": 3.27}, "Ni": {"Vzz_1e21_V_per_m2": 1.13, "asymmetry": 0.0, "isotope": "61Ni", "quadrupole_coupling_size_MHz": 4.43, "highest_NQR_line_MHz": 2.21}, "Al1": {"Vzz_1e21_V_per_m2": 3.01, "asymmetry": 0.0, "Vzz_axis": "along c", "isotope": "27Al", "quadrupole_coupling_size_MHz": 10.7, "highest_NQR_line_MHz": 3.2}, "Al2": {"Vzz_1e21_V_per_m2": 2.07, "asymmetry": 0.56, "Vzz_axis": "at right angles to c", "isotope": "27Al", "quadrupole_coupling_size_MHz": 7.32, "highest_NQR_line_MHz": 2.08}, "Al3": {"Vzz_1e21_V_per_m2": 0.91, "asymmetry": 0.11, "Vzz_axis": "at right angles to c", "isotope": "27Al", "quadrupole_coupling_size_MHz": 3.22, "highest_NQR_line_MHz": 0.963}}}, "ground_state": {"method": "r²SCAN", "program": "our DFT code", "energy_above_hull_meV_per_atom": 55, "magnetic_order": "ferromagnetic"}, "notes_on_the_results": {"notes": ["By Löwdin's projections, Al1's p orbital along the axis of Vzz holds 0.59 electrons, and the two across it 0.76 each on average; Al2's p orbital along the axis of Vzz holds 0.71 electrons, and the two across it 0.81 each on average; Al3's p orbital along the axis of Vzz holds 0.75 electrons, and the two across it 0.81 each on average. These counts move charge from anions to cations, so they compare only between sites with like neighbours, and to about 0.03 electron. In our tests an imbalance of under 0.2 electron followed the gradient poorly.", "At Zr, Mn and Ni, a coarser mesh of k-points may change the gradient by up to a quarter, or by 0.04 × 10²¹ V/m² where it is small."]}, "run_times": {"this_property": ["Our DFT code, r²SCAN single point with electric field gradients, 2 runs (8 atoms, spin-polarised): 50 s (1,728 k-points) and 62 s (3,200 k-points) on 16 vCPUs (AMD EPYC).", "Our DFT code, r²SCAN single point (8 atoms, 800 k-points, spin-polarised): 82 s on 4 vCPUs (AMD EPYC).", "Together these used 35 vCPU-minutes."]}}